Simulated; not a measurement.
{"formula": "CaCo4O8", "space_group": "C2/m", "property": "orbital make-up of the electronic states", "method": {"name": "r²SCAN+U (U = 2.3 eV on Co), with Löwdin's projections of the states", "program": "our DFT code", "known_error": "In our tests on eleven compounds of Cr to Ni, VASP's U, which acts on other orbitals than our DFT code's, gave the d states 1 to 9 points more of the valence edge, in one made the lowest empty state another band's, and moved the d states' centre up by up to 0.4 eV and the anion's p down by up to 0.6 in the five where those were compared, while another choice of orbitals often changes a share by 10 to 60% of itself."}, "notes": ["Our DFT code projects the states on free atoms' orbitals, made orthogonal by Löwdin's method, and our own script averages over energy, so counts and shares are approximate.", "A shell's centre is the mean energy of the middle 80% of its filled states, over all its element's atoms, and its marks are the means around their 10% and 90% points. Its count includes its share of the bonds, so a formally empty shell has one too.", "What a shell has below the lowest energy that is counted, as in the 2s bands of N, O and F, is left out, so its count can be short.", "Energies are from the valence-band top, and states are counted down to −12 eV. A shell may have gaps between its marks, so its centre is a mean and needn't be a level. Weight in a distant band can pull a mark far out, and the centre too.", "The U lowers the filled states of the shell that it acts on and raises the empty ones, so these figures depend on its size.", "The shares of the highest filled and the lowest empty state are means over any states that are degenerate with them. Those within 0.3 eV can differ, since a flatter band nearby can outweigh that state.", "The rest of the states lies in shells that aren't named, such as most elements' outer s, or in no orbital, as between the atoms. Most metals' empty p shells aren't projected on, so their neighbours' counts and shares take in part of that weight.", "The empty d shell of Ca is projected on for the shares, and not for the counts.", "The d shell of Ca is wide enough to take in part of the neighbours' states, so its weight in the filled states can be too high.", "The remaining notes are on the crystal's structure and ground state.", "In our tests on oxides, the gap in r²SCAN with a U missed measured ones by 0.5 eV on average, and was about as often too wide as too narrow.", "r²SCAN+U can choose the wrong magnetic order, or give one to a crystal that really has none.", "With a U, an order of the d orbitals can distort a crystal far more than it really does."], "caution": "The crystal's structure or ground state is in some doubt; see the notes after the results.", "structure": {"cell": {"a": 9.686, "b": 5.616, "c": 6.324, "beta": 119.72}, "sites": [["Ca", "2a", 0, 0, 0], ["Co", "2c", 0, 0, 0.5], ["Co", "2d", 0, 0.5, 0.5], ["Co", "4f", 0.25, 0.25, 0.5], ["O", "4i", 0.2252, 0, 0.6719], ["O", "4i", 0.2728, 0, 0.3197], ["O", "8j", 0.0284, 0.2492, 0.3217]], "relaxed_in": "r²SCAN+U (U = 2.3 eV on Co)", "starting_structure": "a calculated one from the Materials Project"}, "values": {"filled_shells": {"Co 3d": {"electrons_per_atom": 7.0, "centre_eV": -2.81, "lower_mark_eV": -5.8, "upper_mark_eV": -0.5}, "O 2p": {"electrons_per_atom": 4.9, "centre_eV": -3.21, "lower_mark_eV": -5.7, "upper_mark_eV": -0.8}}, "shares_within_0.3_eV_of_the_valence_band_top_percent": {"Co 3d": 57, "O 2p": 42, "the rest": 1}, "shares_within_0.3_eV_of_the_conduction_band_bottom_percent": {"Co 3d": 81, "O 2p": 17, "the rest": 2}, "shares_of_the_highest_filled_state_percent": {"Co 3d": 59, "O 2p": 39, "Ca 3d": 1, "the rest": 1}, "shares_of_the_lowest_empty_state_percent": {"Co 3d": 87, "O 2p": 9, "Ca 3d": 1, "the rest": 3}}, "ground_state": {"method": "r²SCAN+U", "program": "our DFT code", "energy_above_hull_meV_per_atom": 38, "magnetic_order": "antiferromagnetic"}, "notes_on_the_results": {"notes": ["The remaining notes are on the crystal's structure and ground state.", "The crystal's relaxation began in space group R-3m with 13 atoms in the primitive cell, and didn't keep that symmetry.", "The electrons with a U may settle in several states, and this is the lowest that a search found in this cell."]}, "run_times": {"this_property": ["Our DFT code, r²SCAN+U single point with density of states, 2 runs (13 atoms, 180 k-points, 1,440-point k-mesh for the density of states, spin-polarised): 2.6 min each on 16 vCPUs (AMD EPYC).", "Of these, the runs added for the analysis of the shells (methods run: r²SCAN+U) used 42 vCPU-minutes.", "Of these, the runs added for the analysis of the band edges (methods run: r²SCAN+U) used 42 vCPU-minutes.", "A calculation may also rest on runs that weren't added for it."]}}